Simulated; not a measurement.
{"formula": "FeCoGa2", "space_group": "P4/mmm", "property": "magnetic moments under pressure", "method": {"name": "r²SCAN, from cells of slightly less and more volume with the shape and atoms relaxed, at 0 K", "program": "dft", "known_error": "In our tests of r²SCAN on three strongly magnetic metals, the net moment's fall with pressure was within 12% of the measured one in two of them, but three times too small in YFe₂, and in 29 crystals whose d ln m/d ln V was 1 or more, another meta-GGA found no magnetic order in half, and typically differed by a factor of two in the rest."}, "notes": ["The remaining notes are on the crystal's structure and ground state.", "r²SCAN puts the magnetic metals Cr, Fe and Co too low in energy beside many of their compounds, so one that has been made can seem unstable, most of all where that element is among its competing phases.", "r²SCAN can give a metal moments that are too large, or that the real one lacks, and can choose the wrong order."], "caution": "The crystal's structure or ground state is in some doubt; see the notes after the results.", "values": {"log_moment_slope_with_log_volume": 1.36, "hydrostatic_bulk_modulus_GPa": 160}, "structure": {"cell": {"a": 4.188, "c": 2.751}, "sites": [["Fe", "1a", 0, 0, 0], ["Co", "1c", 0.5, 0.5, 0], ["Ga", "2e", 0, 0.5, 0.5]], "relaxed_in": "r²SCAN", "starting_structure": "a calculated one from the Open Quantum Materials Database"}, "ground_state": {"method": "r²SCAN", "program": "dft", "energy_above_hull_meV_per_atom": 128, "magnetic_order": "antiferromagnetic"}, "notes_on_the_results": {"notes": ["With 2% less and more volume (steps of 0.02 in ln V), and the shape and atoms relaxed, in the same magnetic order, the pressure changes by +3.36 and −3.06 GPa, which is a bulk modulus of 160 GPa. Each 1% of volume changes a by 0.37% and c by 0.26%.", "The integral of the spin density's size, which is 0.74 μB per atom, changes by −2.76% when squeezed and by +2.68% when stretched, so d ln m/d ln V is 1.36.", "The remaining notes are on the crystal's structure and ground state.", "Another structure of this formula, one from the Materials Project in space group P4/mmm too but with its atoms arranged differently, lies 35 meV per atom below the crystal."]}, "run_times": {"this_property": ["r²SCAN relaxation in a fixed cell, 6 runs (8 atoms, 882 k-points, spin-polarised, 1 step): 9 to 20 s each on 16 vCPUs (AMD EPYC), summing to 86 s."]}}